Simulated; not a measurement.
{"formula": "Pt3Al2", "space_group": "I4/mmm", "property": "optical response and colour of a metal", "method": {"name": "r²SCAN", "program": "dft", "known_error": "In our tests on 21 metals, its reflectance near 633 nm missed the measured one by 4 percentage points in the median, but by 19 to 28 in copper, TiN and AuAl₂, and in an earlier test by 38 in VN."}, "notes": ["The spectrum is that of independent particles, without local fields or spin–orbit coupling. The free electrons' damping isn't calculated, but taken as 0.1 eV. The transitions between bands are smeared by 0.1 eV, and their lifetimes, which would smooth peaks and dips, are left out.", "A reflectance is a flat surface's at normal incidence, and the colour is that of its mirror reflection in daylight. They and ε are means over polarisations. The film is free-standing and has that mean ε, and the sunlight is AM1.5G. The sphere is far smaller than the wavelength, and a value for a range is a mean over photon energy.", "The lowest plasmon is taken as the first energy at which ε₁ rises through zero with an ε₂ under 2, or under 5 if that zero is sharp. The strongest peak of energy loss can lie far higher. Over 8 eV ε₁ often grazes zero, so the plasmon can be many eV wide, and another zero could have counted. Its energy hasn't been tested against measurement."], "caution": "The crystal's structure or ground state is in some doubt; see the notes after the results.", "structure": {"cell": {"a": 3.062, "c": 15.572}, "sites": [["Pt", "2a", 0, 0, 0], ["Pt", "4e", 0, 0, 0.1857], ["Al", "4e", 0, 0, 0.3986]], "relaxed_in": "r²SCAN", "starting_structure": "a calculated one from the Alexandria database"}, "values": {"unscreened_plasma_energy_of_free_electrons_eV": 6.88, "least_unscreened_plasma_energy_over_polarisations_eV": 5.46, "polarisation_of_plasmon_and_onset": "across c", "lowest_plasmon_eV": 19.35, "interband_onset_eV": null, "reflectance_percent": {"450 nm": 40, "550 nm": 50, "633 nm": 63, "650 nm": 65}, "permittivity_at_633_nm": {"ε1": -7.7, "ε2": 9.7}, "interband_ε2": {"0.5 eV": 42, "0.75 eV": 17, "1 eV": 16, "1.25 eV": 13, "1.5 eV": 13, "2 eV": 8.8, "3 eV": 9.1, "5 eV": 6.6}, "plasmonic_quality_−ε1/ε2_at_633_nm": 0.79, "colour_CIELAB": {"L*": 77, "a*": 6, "b*": 12, "C*": 14}, "sunlight_absorbed_by_an_opaque_piece_percent": 34, "daylight_through_a_10_nm_film_percent": 43, "width_of_hyperbolic_range_eV": 0.0, "absorption_of_a_small_sphere_in_water_um2_per_um3": {"400 to 700 nm": 25, "700 to 1350 nm": 4.6}, "mean_interband_ε2_from_800_to_2500_nm": 17}, "ground_state": {"method": "r²SCAN", "program": "dft", "energy_above_hull_meV_per_atom": 76, "magnetic_order": "none"}, "notes_on_the_results": {"notes": ["The free electrons' plasma energy is 6.88 eV (7.5 across c and 5.5 along c). The plasmon is given for light polarised across c, where the crystal conducts best. That polarisation's ε₁ first rises through zero at 3.70 eV, but with an ε₂ of 7.1 that is too damped to count as a plasmon. The lowest zero that is sharp, or has little loss, is the plasmon at 19.35 eV.", "Up to 8 eV, the mean ε₂ of the transitions between bands has a local peak of 9.4 at 3.2 eV. For light polarised across c, the ε₂ of the transitions between bands is already over 1 at 0.3 eV, the lowest energy that is looked at, so no onset is given. A clear window, in which it stays under 1 just above the plasmon, is looked for only where the plasmon lies under 5 eV.", "At 633 nm, by axis, ε is −8.8 + 9.1i across c and −5.4 + 11i along c. Depending on the polarisation, it reflects 66% across c and 56% along c, a contrast of 10 points.", "The absorption of a small sphere of it in water has no strong, clear peak between 0.5 and 5 eV. The sphere's plasmon needs ε₁ near −3.5 and a small ε₂.", "From 2.35 eV to 3.69 eV, ε₁ is negative for one polarisation and positive for another. But to count as hyperbolic it has to be larger in size than ε₂ in both, and no such range is 0.05 eV wide. Within that stretch it comes nearest at 2.60 eV, where ε is −3.4 + 8.6i across c and 3.7 + 6.4i along c.", "The remaining notes are on the crystal's structure and ground state.", "Started from a learned potential's guess instead, DFT relaxes the crystal into another form, with space group I4/mmm and 14.53 Å³ per atom, which is 14 meV per atom lower.", "Another structure of this formula, one built by analogy with a form of Pt₃In₂, in space group P6_3/mmc, lies 13 meV per atom below the crystal."]}, "run_times": {"this_property": ["r²SCAN single point with independent-particle optics (5 atoms, 800 k-points, 400-point k-mesh for the optics, 71 bands, k·p interpolation between the k-points): 34 s on 4 vCPUs (AMD EPYC)."]}}